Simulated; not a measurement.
{"formula": "Sr6RhBi2", "space_group": "P-62m", "property": "plasma frequency and Fermi velocity", "method": {"name": "r²SCAN+rVV10", "program": "The DFT code and BoltzTraP2 26.3.1", "known_error": "In our tests on 28 metals, its plasma frequencies missed the measured ones by 13% in the median and were mostly too high, most of all in the magnets Fe and FeSn, at 1.7 and 2.6 times the measured."}, "notes": ["BoltzTraP2 interpolated the bands from 1260 irreducible k-points. The sums over the Fermi surface are at 300 K, without spin–orbit coupling. The plasma frequency is Drude's, unscreened. All electrons are taken to have one mean free path λ, which isn't calculated. Correlations that make electrons heavier are left out.", "These are the figures of the magnetic order that is given, and can change much with that order.", "The remaining notes are on the crystal's structure and ground state.", "r²SCAN+rVV10 can give a metal moments that are too large, or that the real one lacks, and can choose the wrong order."], "caution": "The crystal's structure or ground state is in some doubt; see the notes after the results.", "structure": {"cell": {"a": 8.814, "c": 4.786}, "sites": [["Sr", "3f", 0.4047, 0, 0], ["Sr", "3g", 0.7595, 0, 0.5], ["Rh", "1a", 0, 0, 0], ["Bi", "2d", "1/3", "2/3", 0.5]], "relaxed_in": "r²SCAN+rVV10", "starting_structure": "a calculated one from the Alexandria database"}, "values": {"plasma_frequency_eV": 0.8, "rms_fermi_velocity_1e5_m_per_s": 1.33, "resistivity_times_mean_free_path_1e-16_ohm_m2": 128, "lowest_plasma_frequency_eV": 0.51, "highest_plasma_frequency_eV": 1.19, "resistivity_times_mean_free_path_along_best_axis_1e-16_ohm_m2": 72.2, "resistivity_times_mean_free_path_along_worst_axis_1e-16_ohm_m2": 209}, "ground_state": {"method": "r²SCAN+rVV10", "program": "dft", "energy_above_hull_meV_per_atom": 56, "magnetic_order": "antiferromagnetic"}, "notes_on_the_results": {"notes": ["The plasma frequency is 0.51 eV in the ab plane and 1.19 along c, with a root mean square of 0.80. On their own k-mesh, these sums have 0.50 states per eV and atom at the Fermi level.", "The resistivity times λ is 209 × 10⁻¹⁶ Ω m² in the ab plane and 72.2 along c, with a harmonic mean of 128.", "The remaining notes are on the crystal's structure and ground state.", "The ground state leaves out spin–orbit coupling, which is strong on Rh, and can change or remove the moments, and with them the order and any gap."]}, "run_times": {"this_property": ["r²SCAN+rVV10 single point with band energies, 13 runs (18 atoms, 6×6×6 k-mesh, spin-polarised): from 39 s (bands at 18 k-points) to 4.0 min (bands at 480 k-points) on 16 vCPUs (AMD EPYC), summing to 36 min.", "BoltzTraP2, band interpolation and Boltzmann transport, 6 runs (18 atoms, 12 bands): from 3 s (18 irreducible k-points) to 18 s (1,260 irreducible k-points) on 4 vCPUs (AMD EPYC), summing to 37 s.", "Together these used 9.6 vCPU-hours."]}}